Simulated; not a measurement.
{"formula": "Ac2RhBr", "space_group": "R-3m", "property": "Bader charges", "method": {"name": "r²SCAN+rVV10, with Bader's analysis of the density", "program": "our DFT code", "known_error": "In our tests on over 100 crystals, our DFT code's and VASP's mean charges of an element differed by 0.01 e in the median, and by about 0.3 e at most, in perchlorates, where our DFT code's match a calculation with all the electrons."}, "notes": ["A Bader charge is not an oxidation state: in a salt it's usually smaller, and in an alloy it also counts how the atoms share the space.", "Our own script averages the atoms' charges, and gives any maximum of the density on a bond between two like atoms of a non-metal or metalloid to those atoms.", "Electrons between the atoms, as in an electride, count as an atom's unless the density has a maximum there.", "The values leave out spin–orbit coupling."], "values": {"mean_charges_e": {"Ac": 1.5, "Rh": -2.11, "Br": -0.89}, "mean_basin_volumes_Å3": {"Ac": 29.5, "Rh": 33.4, "Br": 38.7}}, "structure": {"cell": {"a": 4.291, "c": 24.647}, "sites": [["Ac", "6c", 0, 0, 0.2678], ["Rh", "3a", 0, 0, 0], ["Br", "3b", 0, 0, 0.5]], "relaxed_in": "r²SCAN+rVV10", "starting_structure": "a calculated one from the Alexandria database"}, "ground_state": {"method": "r²SCAN+rVV10", "program": "our DFT code", "energy_above_hull_meV_per_atom": 0, "magnetic_order": "none"}, "run_times": {"this_property": ["Our DFT code, r²SCAN+rVV10 single point with Bader charges (4 atoms, 2,048 k-points): 22 s on 4 vCPUs (AMD EPYC)."]}}